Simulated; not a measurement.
{"formula": "KH2PO4", "space_group": "P-1", "property": "effective masses", "method": {"name": "r²SCAN without spin–orbit coupling or phonons, as the bare bands' conductivity masses, averaged over each edge's carriers at 300 K", "program": "The DFT code and BoltzTraP2 26.3.1", "known_error": "We have no test on bands as narrow as its holes', whose masses depend strongly on the functional, and whose real carriers often hop as small polarons, while in our tests the electrons' masses of 12 semiconductors were 8% off HSE06's."}, "notes": ["A carrier's mass is the harmonic mean over directions.", "The distance to the next band is the least at one k-point, among the states within 0.1 eV of the edge.", "Values are capped at 50 mₑ. A heavier mass is only rough, and the interpolation's noise can make it far too light.", "Coordinates of k are in the reciprocal axes of the conventional cell.", "The remaining notes are on the crystal's structure and ground state.", "The gap in r²SCAN is typically 20 to 30% too narrow, by our tests."], "structure": {"cell": {"a": 7.127, "b": 7.342, "c": 7.441, "alpha": 88.03, "beta": 86.87, "gamma": 87.86}, "sites": [["K", "2i", 0.0704, 0.3204, 0.6922], ["K", "2i", 0.3576, 0.252, 0.2044], ["H", "1a", 0, 0, 0], ["H", "1h", 0.5, 0.5, 0.5], ["H", "2i", 0.2715, 0.6287, 0.0058], ["H", "2i", 0.2812, 0.9161, 0.5165], ["H", "2i", 0.3535, 0.066, 0.7987], ["P", "2i", 0.1153, 0.7762, 0.7939], ["P", "2i", 0.4263, 0.7464, 0.3036], ["O", "2i", 0.0072, 0.6909, 0.6539], ["O", "2i", 0.0108, 0.1545, 0.0449], ["O", "2i", 0.239, 0.9311, 0.7147], ["O", "2i", 0.2529, 0.6201, 0.8735], ["O", "2i", 0.3052, 0.6192, 0.2126], ["O", "2i", 0.3111, 0.9159, 0.3796], ["O", "2i", 0.4324, 0.1684, 0.8433], ["O", "2i", 0.4635, 0.3455, 0.5441]], "relaxed_in": "r²SCAN", "starting_structure": "a calculated one from the Materials Project"}, "values": {"electron_mass_mₑ": 0.53, "electron_masses_by_direction_mₑ": {"at 7° from [01−1]": 0.51, "at 8° from [011]": 0.53, "at 3° from a": 0.54}, "electron_density_of_states_mass_mₑ": 0.52, "effective_density_of_conduction_states_at_300_K_per_cm3": 9.5e+18, "conduction_bottom_at": "Γ", "distance_to_the_next_conduction_band_eV": 2.18, "hole_mass_mₑ": 14, "hole_masses_by_direction_mₑ": {"at 2° from [110]": 6.1, "at 25° from [1−1−1]": 27, "at 8° from [1−11]": "over 50"}, "hole_density_of_states_mass_mₑ": 14, "effective_density_of_valence_states_at_300_K_per_cm3": 1.4e+21, "valence_top_at": "near k = (0.19, −0.18, 0.25)", "distance_to_the_next_valence_band_eV": 0.01}, "ground_state": {"method": "r²SCAN", "program": "dft", "energy_above_hull_meV_per_atom": 7, "magnetic_order": "none"}, "notes_on_the_results": {"notes": ["The valence band comes within 0.02 eV of its top at Γ too.", "Holes, whose edge lies at a point near k = (0.19, −0.18, 0.25): 6.10 mₑ at 2° from [110], 27.0 at 25° from [1−1−1] and 160 at 8° from [1−11], with a harmonic mean of 14.5. Their band comes within 0.02 eV of that edge at Γ, where the gap counts as direct. Their density-of-states mass, with all bands and valleys, is 14.3 mₑ. At the edge's own wavevector, the next band lies 0.14 eV lower. Among the states within 0.1 eV of the edge, that vertical distance falls to about 0.01 eV.", "The remaining notes are on the crystal's structure and ground state.", "The crystal lies 7 meV per atom above another structure of this formula, a measured one (COD 1008175) in space group Fdd2."]}, "run_times": {"this_property": ["r²SCAN single point with band energies, 6 runs (32 atoms, 36 k-points): from 9 s (bands at 1 k-point) to 38 s (bands at 291 k-points) on 16 vCPUs (AMD EPYC), summing to 2.4 min.", "BoltzTraP2, band interpolation and Boltzmann transport (32 atoms, 5 bands, 589 irreducible k-points): 7 s on 4 vCPUs (AMD EPYC).", "Together these used 39 vCPU-minutes."]}}